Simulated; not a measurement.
{"formula": "La2SiO5", "space_group": "C2/c", "property": "dielectric response", "method": {"name": "r²SCAN perturbation theory, at 0 K", "program": "dft", "known_error": "In our tests against measurements, in r²SCAN, electronic permittivities of main-group and closed-shell compounds were typically 4% too high (65 crystals), and static ones under 20 were 4% off (85, mostly measured at room temperature)."}, "notes": ["The indices and the reflectance, at normal incidence, hold well below the gap and above the vibrations, and the polarisability is by Clausius and Mossotti's relation. A single permittivity is a mean over directions, and the single index and the reflectance follow from the mean electronic permittivity. The principal indices are listed lowest first, and the birefringence is their spread.", "Tensors have x along a and y in the plane of a and b, and a Born tensor is that of the atom at its site's listed position, with a row for each direction of the field. An element's sites are numbered in the structure's order.", "The listed frequencies are harmonic, at Γ and transverse, with each degenerate set given once. Stability away from Γ wasn't calculated.", "The remaining notes are on the crystal's structure and ground state.", "The gap in r²SCAN is typically 20 to 30% too narrow, by our tests."], "caution": "The crystal's structure or ground state is in some doubt; see the notes after the results.", "values": {"static_permittivity": 13.3, "electronic_permittivity": 3.36, "ionic_permittivity": 9.93, "refractive_index": 1.83, "principal_refractive_indices": [1.802, 1.843, 1.851], "birefringence": 0.049, "reflectance_below_the_gap": 0.086, "electronic_polarisability_Å3_per_formula_unit": 13.7, "static_permittivity_tensor": [[13.2, 0, -0.2], [0, 11.6, 0], [-0.2, 0, 15.0]], "electronic_permittivity_tensor": [[3.38, 0, -0.08], [0, 3.4, 0], [-0.08, 0, 3.29]], "born_charges_e": [{"site": "La1", "mean": 3.98, "tensor": [[3.98, -0.21, -0.25], [-0.18, 4.19, -0.07], [-0.27, -0.07, 3.76]]}, {"site": "La2", "mean": 3.89, "tensor": [[3.98, -0.11, -0.31], [-0.14, 4.3, 0.35], [-0.3, 0.19, 3.38]]}, {"site": "La3", "mean": 4.01, "tensor": [[3.94, 0.2, -0.21], [0.15, 3.74, -0.05], [-0.14, -0.01, 4.34]]}, {"site": "Si1", "mean": 3.43, "tensor": [[3.42, 0, 0.25], [0, 3.2, 0], [0.26, 0, 3.67]]}, {"site": "Si2", "mean": 3.27, "tensor": [[3.35, 0.13, 0.4], [-0.13, 3.55, -0.15], [0.24, 0.02, 2.92]]}, {"site": "O1", "mean": -2.52, "tensor": [[-3.0, 0, 0.09], [0, -1.88, 0], [0.1, 0, -2.67]]}, {"site": "O2", "mean": -2.2, "tensor": [[-1.36, 0, 0.21], [-0.12, -2.66, -0.51], [0.2, -0.47, -2.59]]}, {"site": "O3", "mean": -2.18, "tensor": [[-2.75, -0.46, -0.12], [-0.44, -2.31, -0.46], [-0.12, -0.53, -1.48]]}, {"site": "O4", "mean": -2.23, "tensor": [[-2.78, -0.34, -0.13], [-0.38, -1.97, -0.67], [-0.11, -0.78, -1.93]]}, {"site": "O5", "mean": -2.12, "tensor": [[-1.37, -0.07, 0.1], [-0.01, -2.83, 0.56], [0.04, 0.61, -2.16]]}, {"site": "O6", "mean": -2.49, "tensor": [[-3.05, -0.06, 0.15], [-0.04, -2.09, 0.12], [0.22, 0.11, -2.34]]}, {"site": "O7", "mean": -2.21, "tensor": [[-1.46, 0.14, 0.25], [0.29, -2.58, -0.15], [0.32, -0.32, -2.58]]}, {"site": "O8", "mean": -2.17, "tensor": [[-2.7, 0.3, -0.25], [0.38, -1.99, 0.68], [-0.25, 0.75, -1.82]]}], "infrared_active_frequencies_cm-1": [58, 67, 77, 81, 89, 92, 94, 101, 109, 113, 114, 128, 129, 134, 138, 151, 153, 169, 177, 181, 184, 190, 194, 211, 214, 216, 224, 245, 250, 259, 262, 263, 276, 286, 292, 314, 332, 339, 341, 356, 372, 388, 391, 429, 438, 441, 468, 476, 478, 491, 492, 502, 504, 510, 520, 545, 558, 826, 829, 844, 849, 860, 873, 891, 896, 911, 923, 936, 941], "permittivity_that_each_adds": [0.0, 0.15, 0.04, 0.37, 0.22, 0.09, 0.01, 0.45, 0.72, 0.2, 0.03, 0.03, 0.57, 0.12, 0.03, 0.49, 0.27, 0.23, 0.02, 0.0, 0.03, 0.26, 0.95, 0.0, 0.02, 0.13, 0.02, 0.04, 0.88, 0.51, 0.16, 0.29, 0.55, 0.26, 0.13, 0.35, 0.05, 0.01, 0.0, 0.06, 0.04, 0.01, 0.0, 0.18, 0.09, 0.0, 0.02, 0.01, 0.01, 0.03, 0.01, 0.03, 0.07, 0.13, 0.02, 0.01, 0.02, 0.04, 0.1, 0.0, 0.03, 0.03, 0.02, 0.02, 0.05, 0.07, 0.08, 0.05, 0.0], "other_optical_frequencies_cm-1": [47, 58, 72, 73, 89, 90, 97, 98, 108, 109, 114, 119, 126, 128, 131, 134, 138, 139, 143, 161, 163, 172, 182, 190, 191, 193, 212, 212, 220, 224, 242, 253, 253, 267, 275, 284, 286, 302, 323, 336, 342, 349, 349, 361, 368, 399, 402, 408, 433, 457, 459, 483, 485, 492, 502, 528, 533, 546, 561, 567, 828, 836, 839, 863, 865, 878, 884, 892, 908, 919, 924, 946], "highest_polar_longitudinal_frequency_cm-1": 1000}, "measured": ["Measured on La2OSiO4 (P21/c): refractive index 1.875 (at 589 nm, greatest principal value).", "Measured on La2OSiO4 (P21/c): refractive index 1.855 (at 589 nm, middle principal value)."], "structure": {"cell": {"a": 11.433, "b": 11.853, "c": 11.655, "beta": 98.8}, "sites": [["La", "8f", 0.0253, 0.1383, 0.4294], ["La", "8f", 0.1411, 0.3571, 0.9302], ["La", "8f", 0.1915, 0.3327, 0.2575], ["Si", "4e", 0, 0.8725, 0.25], ["Si", "8f", 0.1683, 0.4023, 0.5595], ["O", "4e", 0, 0.248, 0.25], ["O", "8f", 0.0217, 0.0514, 0.637], ["O", "8f", 0.0595, 0.3123, 0.5389], ["O", "8f", 0.1155, 0.2077, 0.7898], ["O", "8f", 0.1293, 0.4818, 0.1197], ["O", "8f", 0.1659, 0.22, 0.0767], ["O", "8f", 0.2047, 0.4439, 0.4344], ["O", "8f", 0.2159, 0.1567, 0.3661]], "relaxed_in": "r²SCAN", "starting_structure": "a calculated one from the Materials Project"}, "ground_state": {"method": "r²SCAN", "program": "dft", "energy_above_hull_meV_per_atom": 76, "magnetic_order": "none"}, "notes_on_the_results": {"notes": ["Of the 9.93 that the ions add to the mean permittivity, 0.95 comes from the vibration at 194 cm⁻¹ (kinetic energy 49% O and 44% La) and 0.88 from that at 250 cm⁻¹ (72% O, 18% La and 10% Si). The lowest vibration that adds 0.1 or more is at 67 cm⁻¹ (73% La and 25% O), and adds 0.15. The polar vibrations' mean frequency, weighted by what each adds and taken over inverse squares, is 152 cm⁻¹.", "The lowest optical vibration's kinetic energy is 76% La and 22% O, and the highest one's 57% O and 43% Si.", "The structure's symmetry forbids piezoelectricity.", "The remaining notes are on the crystal's structure and ground state.", "The crystal lies 76 meV per atom above another structure of this formula, one from the Materials Project in space group P2_1/c."]}, "run_times": {"this_property": ["r²SCAN DFPT Γ-point phonons, permittivity and Born charges with their ground state (48 atoms, 16 k-points, further k-points of its own for the field's response): 2.8 min on 16 vCPUs (AMD EPYC)."]}}